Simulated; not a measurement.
{"formula": "NH4ZrSnF7", "space_group": "Pmna", "property": "Mössbauer parameters", "of": {"nucleus": "119Sn"}, "method": {"name": "r²SCAN", "program": "dft", "known_error": "In our tests its isomer shifts missed 27 measured ones by 0.12 mm/s on average, and its splittings were typically a quarter off, and too large for tin(II)."}, "notes": ["The parameters are for atoms at rest. Velocities are for the γ ray of 23.87 keV. The splitting has the sign of eQVzz, for the excited level's tabulated quadrupole moment Q of −132 mb (Stone, IAEA, INDC(NDS)-0833, 2021).", "The isomer shift is against CaSnO₃ or SnO₂, from the density at the nucleus by a straight line that is fitted to the measured shifts of 27 sites. How well it ranks similar crystals hasn't been tested.", "Spin–orbit coupling is left out, which can move the gradients at and beside Sn. In our tests it moved some heavy elements' by next to nothing, and Bi's in Bi₂Se₃ by over half.", "The remaining notes are on the crystal's structure and ground state.", "The gap of a halide in r²SCAN is typically 25 to 35% too narrow, by our tests."], "values": {"sites": {"Sn": {"isomer_shift_mm_per_s": 3.63, "quadrupole_splitting_mm_per_s": 1.73, "Vzz_1e21_V_per_m2": -20.7, "asymmetry": 0.19, "Vzz_axis": "towards a neighbouring F"}}}, "structure": {"cell": {"a": 8.429, "b": 6.072, "c": 12.407}, "sites": [["N", "4g", 0.25, 0.2741, 0.25], ["H", "8i", 0.1566, 0.179, 0.2239], ["H", "8i", 0.213, 0.3729, 0.3115], ["Zr", "4h", 0, 0.251, 0.9173], ["Sn", "4h", 0, 0.2597, 0.5911], ["F", "4e", 0.1414, 0, 0], ["F", "4h", 0, -0.0021, 0.8092], ["F", "4h", 0, 0.3757, 0.073], ["F", "4h", 0, 0.3917, 0.4152], ["F", "4h", 0, 0.389, 0.76], ["F", "8i", 0.2338, 0.3428, 0.8963]], "relaxed_in": "r²SCAN", "starting_structure": "a measured one from the Crystallography Open Database"}, "ground_state": {"method": "r²SCAN", "program": "dft", "energy_above_hull_meV_per_atom": 0, "magnetic_order": "none"}, "notes_on_the_results": {"notes": ["By Löwdin's projections, Sn's valence shell holds 1.79 s and 1.10 p electrons, of which the p orbital along the axis of Vzz holds 0.51 electrons, and the two across it 0.30 each on average. These counts move charge from anions to cations, so they compare only between sites with like neighbours, and to about 0.03 electron. In our tests such counts followed large changes of a gradient, but not always those of about 10%. In a few test crystals an s electron was worth about +3.6 mm/s of shift, and a p electron −0.4."]}, "run_times": {"this_property": ["r²SCAN single point with electric field gradients (56 atoms, 72 k-points): 16 s on 16 vCPUs (AMD EPYC).", "r²SCAN single point (56 atoms, 72 k-points): 31 s on 16 vCPUs (AMD EPYC).", "Together these used 13 vCPU-minutes."]}}